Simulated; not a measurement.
{"defect": "Si in place of Al", "place": "5.0 Å into the amorphous Al₂O₃ from interface 2, amorphous InGa₃Zn₂O₈ over amorphous Al₂O₃", "stack": "amorphous Al₂O₃ on amorphous InGa₃Zn₂O₈", "series": ["Si on the Al site of amorphous Al₂O₃ in a stack of amorphous Al₂O₃ on amorphous InGa₃Zn₂O₈, by its depth at interface 2, amorphous InGa₃Zn₂O₈ over amorphous Al₂O₃"], "model": "The clean cell has 270 atoms and is 11.0 × 11.0 Å in the plane. It repeats 14 Å of amorphous InGa₃Zn₂O₈ and 11 Å of amorphous Al₂O₃, with no vacuum. The periodic stack has 14 Å of amorphous InGa₃Zn₂O₈ and 11 Å of amorphous Al₂O₃, with two abrupt interfaces and no hydrogen. Both glasses were melted and quenched together, with walls to keep their cations from mixing, on the learned potential NEP89, and then annealed on the learned potential PET-MAD, while a restraint kept the layers from polarising along the normal. This one was chosen from 8 that r²SCAN relaxed, by their energies, gaps, built-in fields and odd coordinations. It was quenched as InGaZnO₄, and Ga then replaced half of the In, evenly in depth and on the sites with fewer neighbours. r²SCAN aged it by keeping whichever of 1022 local disturbances lowered it, and relaxed its atoms and its period at a fixed area. The glass rearranged on that replacement, with atoms moving by up to 2.2 Å, so a site may have other neighbours than in the InGaZnO₄ stack. It is one model of many possible local structures.", "method": "Plane-wave PAW DFT in our DFT code, with waves that fade out about a cutoff of 510 eV and end at 561, the one k-point (¼, ¼, ¼) and 0.01 eV of Gaussian smearing. The meta-GGA r²SCAN and the screened hybrid HSE06 each relaxed all the atoms, at a fixed lattice. The learned potential PET-MAD, which knows no charge, relaxed 42 starts near this site and proposed 9 forms. Rough neutral single points, and then the relaxed states' orbitals, suggested which charges could be stable with the Fermi level between about 0.0 and 4.5 eV on HSE06's scale below. No charge past ±4 was tried, nor past ±2 in a cell that differs from the clean one only by an O atom or an added H. r²SCAN relaxed the likeliest forms, and some that were built by rule, with the charge +1 or 0. In each charge that it held, it also relaxed any new form among the lowest two that another learned potential found from those forms and 32 or more distortions. That search had two rounds, whose starts and forms are counted together, repeats included. The second had more and other distortions, and handed up to twice as many forms to r²SCAN. HSE06 relaxed the lowest of them and further starts, with the charge +1 or 0. Each charge's lowest state was then solved again, in every functional, with a free spin and a search for lower electronic states. A charge counts only if it stays at the defect. Its periodic images are removed by this study's own solution of Komsa and Pasquarello's model, with a Gaussian charge and a fitted dipole between layers of calculated permittivity, lined up at the far atoms. As a check, HSE06 relaxed each state again in a cell of twice the area, without that search. A layer's band edges are calculated apart, in the same functional on a k-mesh, and lined up by the potential at its inner atoms. They are the bulk material's, and lack a thin layer's confinement, though a monolayer's are those of the lone sheet. A crystal's have r²SCAN's shift from spin–orbit coupling, which nothing else has, and a glass's lie in the tails of its bands. No energy has vibrations or temperature.", "known_errors": "Against 10 measured levels of dangling bonds at Si and SiC under SiO₂, HSE06 was 0.58 eV off on average (28% of the gap). That failed our check, as it did no better between like cases than predicting no change. On Si its +1/0 levels were on average 0.31 eV too low (28%), and its 0/−1 levels 0.13 eV too high (12%). On SiC those of a C adatom over a second-layer C, which may not be the measured centre, were 2.01 eV too high (62%). Against 46 measured levels of main-group defects in bulk crystals, placed in the middle of such stacks' channels, HSE06 gave a value for 43, and was 0.13 eV off on average (7% of the gap). That missed our marks, but beat predicting no change between like cases. Against 24 measured levels of transition metals placed likewise, HSE06 was 0.18 eV off on average (13% of the gap). That passed our check. Against 9 measured levels in insulators, which are less surely assigned, HSE06 gave a value for 7, and was 0.54 eV off on average (8% of the insulator's calculated gap), mostly too low. That missed our marks, but beat predicting no change between like cases. Against 36 measured valence offsets at insulators, HSE06 was 0.73 eV off on average (36% of their size), mostly too low. That missed our marks, but beat predicting no change between like cases. HSE06's isotropic hyperfine couplings were a median of 22% from 9 measured ones. That missed our marks, but beat predicting no change between like cases. A 4×4 k-mesh moved r²SCAN's formation energies of seven defects by up to 0.03 eV (about 1%) in a stack on Si that is 12 Å wide, and a Si vacancy's by 0.18 eV (about 5%) in one of 11 Å. The search for forms had one round unless the method says two, and it can miss a lower one, above all in a glass. After one round, a harder search put some charge over 0.1 eV lower in r²SCAN in 18 of 70 random defects, by 0.55 eV on average (19% of those formation energies) and up to 1.3. After two, a third round did so in 8 of 50 others, by 0.47 eV on average (23% of those formation energies) and up to 1.0. A state with fewer than two unpaired electrons had our DFT code's light search for lower electronic states, and its standard one lowered none of 180 such states. In 139 defects, VASP's r²SCAN levels on the same structures differed by 0.02 eV on average (0.8% of the first layer's HSE06 gap).", "notes": ["None of the other charges that were tried gave HSE06 a deep level in that range. This cell can't show a shallow level.", "The defect may have further levels in its own layer's wider gap, since a charge whose orbital lies in the bands of amorphous InGa₃Zn₂O₈ can't be kept on it here.", "In HSE06 the valence band of amorphous Al₂O₃ reaches into the gap of amorphous InGa₃Zn₂O₈, to 0.29 eV, so a level or a Fermi level under that lies in that band.", "In the cell of twice the area, the stack rearranged far from the defect in charge +1, so that gives no check."], "conventions": "Edges, levels and orbitals count from each functional's own valence edge of amorphous InGa₃Zn₂O₈, where that layer comes nearest to the defect. A formation energy has the Fermi level there, and exchanges atoms with Si and fcc Al. A solid element has its r²SCAN structure, a dense k-mesh, and no spin unless it's Cr, Mn, Fe, Co or Ni. A hybrid's energy for a metal is a doubtful zero, as the program often warned there of an unstable state, and its search lowered Co and Ni by 0.1 to 0.3 eV an atom. Atoms keep their numbers in the clean stack. The near atoms' places count from the defect's centre, with z across the layers. Each is at its periodic image nearest that, so a bond may cross the cell's edge. An IAO charge is an atom's charge in our DFT code's intrinsic atomic orbitals.", "the_site_in_the_clean_stack_in_HSE06": {"atoms": [{"atom": "Al161", "bonds_angstrom": ["O 1.802", "O 1.837", "O 1.839", "O 1.981", "O 1.988"], "iao_charge": 1.34}]}, "band_edges_eV": {"HSE06": {"amorphous InGa₃Zn₂O₈": {"valence": 0.0, "conduction": 2.86}, "amorphous Al₂O₃": {"valence": 0.29, "conduction": 5.72}}, "HISS": {"amorphous InGa₃Zn₂O₈": {"valence": 0.0, "conduction": 3.81}, "amorphous Al₂O₃": {"valence": 0.25, "conduction": 6.75}}, "TASK": {"amorphous InGa₃Zn₂O₈": {"valence": 0.0, "conduction": 2.71}, "amorphous Al₂O₃": {"valence": 0.18, "conduction": 6.3}}, "r²SCAN": {"amorphous InGa₃Zn₂O₈": {"valence": 0.0, "conduction": 1.71}, "amorphous Al₂O₃": {"valence": 0.24, "conduction": 4.61}}}, "lowest held charges as the Fermi level rises through the gap of amorphous InGa₃Zn₂O₈": {"HSE06": ["+1"], "HISS": ["+1"], "TASK": ["+1"], "r²SCAN": ["+1"]}, "charge_states": [{"charge": "+1", "formation_energy_eV": {"HSE06": -1.22, "HISS": -1.72, "r²SCAN": -0.25}, "in_HSE06": {"net_spin_moment_mu_B": 0, "atoms": [{"atom": "Si271", "bonds_angstrom": {"O71": 1.654, "O217": 1.655, "O79": 1.665, "O244": 1.7}, "bond_angles_degrees": [97.2, 97.3, 102.4, 109.8, 112.1, 136.2], "iao_charge": 1.78}, {"atom": "O79", "bonds_angstrom": {"Si271": 1.665, "Al154": 1.818, "Al156": 1.917}, "bond_angles_degrees": [94.9, 126.2, 133.9], "iao_charge": -0.87, "iao_charge_in_the_clean_stack": -0.87}, {"atom": "Al174", "bonds_angstrom": {"O196": 1.727, "O270": 1.753, "O236": 1.856, "O217": 1.862}, "bond_angles_degrees": [81.6, 99.6, 109.9, 110.0, 121.6, 130.0], "iao_charge": 1.34, "iao_charge_in_the_clean_stack": 1.34}, {"atom": "O82", "bonds_angstrom": {"Al172": 1.894, "Al153": 1.901, "Al171": 2.125, "Al176": 2.14}, "bond_angles_degrees": [87.8, 90.8, 91.9, 96.4, 97.0, 172.8], "iao_charge": -0.87, "iao_charge_in_the_clean_stack": -0.87}, {"atom": "Al149", "bonds_angstrom": {"O105": 1.736, "O134": 1.754, "O204": 1.76, "O130": 1.79}, "bond_angles_degrees": [92.7, 93.3, 114.7, 115.8, 116.5, 118.6], "iao_charge": 1.3, "iao_charge_in_the_clean_stack": 1.29}, {"atom": "O98", "bonds_angstrom": {"Al192": 1.818, "Al157": 1.829, "Al154": 1.905}, "bond_angles_degrees": [89.2, 98.1, 168.1], "iao_charge": -0.91, "iao_charge_in_the_clean_stack": -0.9}, {"atom": "Al162", "bonds_angstrom": {"O222": 1.788, "O207": 1.797, "O123": 1.807, "O212": 1.828}, "bond_angles_degrees": [83.6, 85.6, 114.2, 114.6, 120.8, 140.0], "iao_charge": 1.35, "iao_charge_in_the_clean_stack": 1.33}, {"atom": "O269", "bonds_angstrom": {"Al170": 1.728, "Al144": 1.764, "Al165": 1.983}, "bond_angles_degrees": [96.1, 126.7, 136.8], "iao_charge": -0.9, "iao_charge_in_the_clean_stack": -0.91}], "new_bonds_angstrom": {"O71–Si271": 1.65, "O79–Si271": 1.67, "O82–Al176": 2.14, "O97–Al187": 1.92, "Al165–O269": 1.98, "Al174–O236": 1.86, "O217–Si271": 1.66, "O244–Si271": 1.7}, "broken_bonds_angstrom": {"O79–Al174": 2.95, "O82–Al149": 2.56, "O98–Al174": 2.91, "Al162–O269": 2.61, "Al187–O249": 2.8}, "largest_move_of_a_host_atom_angstrom": {"within 5 Å": 0.94, "beyond": 0.48}, "included_correction_for_periodic_images_eV": 0.06, "near_atoms_angstrom": {"Si271": [0.0, 0.0, 0.0], "O71": [-0.6, -1.53, -0.14], "O217": [-0.54, 1.53, -0.32], "O79": [1.11, -0.09, -1.24], "O244": [0.75, 0.19, 1.51], "O255": [-2.42, -0.05, 1.18], "Al174": [0.79, 2.78, -0.67], "Al154": [0.73, -0.09, -3.02], "Al160": [0.05, 1.06, 2.98], "Al165": [2.6, -0.49, 1.75], "Al159": [0.07, -2.96, 1.32], "Al156": [2.92, 0.5, -1.45], "O212": [3.31, 0.16, 0.26], "O251": [1.75, -2.31, 1.68], "Al145": [-1.44, -2.92, -1.12], "O86": [-0.97, -2.19, 2.53], "O196": [2.4, 2.3, -1.08], "O236": [0.13, 3.52, 0.9], "O98": [0.13, 1.7, -3.29], "O222": [3.23, 1.37, 2.4], "O270": [0.22, 3.97, -1.82], "Al162": [4.39, 1.42, 1.04], "Al157": [-0.07, 3.5, -3.52], "Al192": [-0.76, 1.15, -4.78], "O269": [4.49, -0.98, 2.08], "Al171": [3.24, -1.01, -3.96], "O123": [-4.89, 1.65, 1.53], "O207": [4.59, 3.04, 0.3], "Al144": [-5.36, -1.59, 0.89], "Al176": [-5.43, -0.24, -2.11], "Al170": [4.45, -0.75, 3.79], "Al153": [-4.07, 0.52, -4.45], "O134": [2.91, -0.6, -5.75], "O82": [5.24, -0.32, -4.23], "Al172": [-5.16, -2.09, -4.49], "Al149": [4.42, -0.56, -6.64], "O204": [-5.34, -1.75, -6.26], "O105": [4.98, 1.04, -7.04], "O130": [4.33, -1.07, -8.35]}}, "higher_forms_without_the_electronic_search": {"HSE06": [{"eV_higher": 0.05, "net_spin_moment_mu_B": 0, "new_bonds_angstrom": {"O71–Si271": 1.73, "O79–Si271": 1.83, "O82–Al176": 2.07, "O217–Si271": 1.7, "O244–Si271": 1.72, "O255–Si271": 1.87}, "broken_bonds_angstrom": {"O82–Al149": 2.63}}], "r²SCAN": [{"eV_higher": 0.07, "net_spin_moment_mu_B": 0, "new_bonds_angstrom": {"O71–Si271": 1.73, "O79–Si271": 1.84, "O82–Al176": 2.09, "O217–Si271": 1.7, "O244–Si271": 1.72, "O255–Si271": 1.88}, "broken_bonds_angstrom": {"O82–Al149": 2.61}}]}}], "to_add_to_HSE06's_formation_energies_eV": {"with Al from amorphous Al₂O₃ that is in equilibrium with the element O": -7.49}, "charges_tried_and_not_held": {"HSE06": {"0": "an electron lay in the stack's own empty states, wholly or in part"}, "r²SCAN": {"0": "an electron lay in the stack's own empty states, wholly or in part"}}, "agreement_of_the_functionals": {"formation_energies_of_one_sign": "1 of 1"}, "run_times": ["r²SCAN relaxation in our DFT code (270 atoms): 85 s on 16 vCPUs (AMD EPYC).", "search of the defect's forms with the learned potential PET-MAD, 2 runs (270 atoms): 165 to 308 s each on 16 vCPUs (AMD EPYC, Intel Xeon).", "r²SCAN single point with a search for lower states in our DFT code (270 atoms): 137 s on 16 vCPUs (AMD EPYC).", "r²SCAN rough single points on the proposed forms in our DFT code, 3 runs (270 atoms): 92 to 164 s each on 16 vCPUs (AMD EPYC 9755, Intel Xeon 6975P-C).", "r²SCAN relaxation in our DFT code, 8 runs (270 atoms): 13 to 30 s each on one H100.", "relaxations with a learned potential, and not DFT, 2 runs (270 atoms): 9 to 15 s each on one shared H100.", "r²SCAN single point with a search for lower states in our DFT code, 2 runs (270 atoms): 14 to 15 s each on one H100.", "HSE06 relaxation in our DFT code, 2 runs (270 to 540 atoms): 25 to 29 s each on one H200.", "HSE06 single point with a search for lower states in our DFT code (270 atoms): 588 s on 32 vCPUs (AMD EPYC).", "HSE06 relaxation in our DFT code, 4 runs (270 to 540 atoms): 20 to 72 s each on one H100.", "HSE06 single point with a search for lower states in our DFT code (270 atoms): 43 s on one H100.", "HISS single point with a search for lower states in our DFT code (270 atoms): 61 s on one H100.", "HISS single point with a search for lower states in our DFT code (270 atoms): 559 s on 32 vCPUs (AMD EPYC).", "TASK single point with a search for lower states in our DFT code (270 atoms): 13 s on one H100.", "TASK single point with a search for lower states in our DFT code (270 atoms): 145 s on 16 vCPUs (AMD EPYC)."]}